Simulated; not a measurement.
{"material": "W₂B on 3C-SiC(001)", "family": "contacts to silicon carbide", "design": {"semiconductor": "3C-SiC", "face": "(001)", "contact": "W2B"}, "name": "W₂B on 3C-SiC(001)", "semiconductor": "3C-SiC", "semiconductor_face": "(001)", "contact": "W2B", "contact_structure": "relaxed from COD 1511333", "contact_space_group": "I4/mcm", "spin": "none, so any magnetic order is left out", "terminating_element": null, "segregated_element": null, "method": "Periodic cells of alternating semiconductor and contact, each with two interfaces and its own orientation of the contact, which takes the strain. The learned potential PET-MAD chose each cell's endings and arrangement. Our DFT code then relaxed all but the semiconductor's middle in r²SCAN (PAW, 480 eV). A barrier joins r²SCAN's Fermi level to the bulk's HSE06 band edges through the electrostatic potential in that middle, with spin–orbit coupling in the valence edge. It and the interface energy are means of the cell's two interfaces. The interface energy is against the bulk semiconductor and the strained contact, whose strain energy is the learned potential's, at the chemical potentials given, which are in the middle of any range that is left free, and against the pure element for any added atoms. That with no reservoir has each cell at the potentials that favour it least, of those that the two crystals allow. A relaxation has settled once its forces are under 0.12 eV/Å and the next step promises under 0.03 eV, or once they are under 0.35 eV/Å and two steps have gained under 0.03 eV.", "check_against_measurements": {"summary": "This method failed its comparison with measurements on such contacts. Against 8 published barriers of cleanly laid or reacted contacts on bare 6H-SiC, it was 0.39 eV off (root mean square), and 0.18 eV too high on average. Seven more, on oxygen-covered 3C-SiC, were 0.71 eV too low. Over all 15, the difference between two contacts was 0.51 eV off, which is worse than the 0.41 eV of predicting none, and had the right sign in only 12 of 23 pairs that differ by 0.2 eV or more. Most compounds, and interface energies, are unchecked. The calculated gaps are 0.11 to 0.14 eV under the measured ones in Hara's thesis (Kyoto University). So these values are this method's, and aren't known to be a real contact's.", "properties": {}}, "notes": ["every interface is clean and at 0 K; the search lets the outer 3 to 4 Å of each crystal mix, which for a reactive metal can take up most or all of the contact, as that may be only 11 Å thick", "the search is short and can miss the lowest arrangement, and the barriers have no image lowering or band bending", "the k-mesh is shifted to leave out the zone's centre, so states at a band's very edge aren't sampled; a negative barrier means that the Fermi level lies in the band, and its size is rough", "VASP supplied the band edges' small steps from the k-mesh to the true extrema, and the spin–orbit shift"], "electron_barrier_eV": 0.43, "hole_barrier_eV": 1.79, "hse06_band_gap_eV": 2.22, "interface_energy_J_per_m2": 2.71, "interface_energy_with_no_reservoir_J_per_m2": 3.2, "values_are": "means over the cells", "cells_without_a_result": 0, "barrier_standard_error_eV": 0.19, "barrier_standard_error_is": "from the 0.27 eV by which such a contact's cells usually scatter", "chemical_potentials_against_the_elements_eV": {"Si": -0.36, "C": -0.36, "W": -0.2, "B": -0.4}, "cells": [{"contact_face": "(211)", "contact_strains_percent": [5.9, -6.2], "area_angstrom2": 66.3, "formula": "C70B24Si78W47", "electron_barrier_eV": 0.48, "hole_barrier_eV": 1.74, "interface_energy_J_per_m2": 2.59, "rough_electron_barriers_at_the_semiconductors_upper_and_lower_faces_from_the_field_in_its_middle_eV": [0.4, 0.56], "k_mesh": [4, 4, 1], "largest_force_eV_per_angstrom": 0.114, "relaxation_settled": true, "thickest_mixed_layer_angstrom": 0.7, "contact_atoms": 71, "contact_atoms_over_3.6_angstrom_from_the_semiconductors": 45, "structure_from_the_learned_potential": {"lattice_angstrom": [[-6.157, -3.079, 0.0], [3.079, -9.236, 0.0], [-3.045, 3.286, 37.275]], "species": ["W", "W", "W", "W", "W", "B", "W", "B", "B", "B", "W", "Si", "W", "W", "W", "W", "W", "W", "B", "B", "Si", "Si", "Si", "Si", "Si", "Si", "Si", "C", "C", "C", "C", "C", "C", "C", "Si", "Si", "Si", "Si", "Si", "Si", "Si", "C", "C", "C", "C", "C", "C", "C", "Si", "Si", "Si", "Si", "Si", "Si", "Si", "C", "C", "C", "C", "C", "C", "C", "Si", "Si", "Si", "Si", "Si", "Si", "Si", "C", "C", "C", "C", "C", "C", "C", "Si", "Si", "Si", "Si", "Si", "Si", "Si", "C", "C", "C", "C", "C", "C", "C", "Si", "Si", "Si", "Si", "Si", "Si", "Si", "C", "C", "C", "C", "C", "C", "C", "Si", "Si", "Si", "Si", "Si", "Si", "Si", "C", "C", "C", "C", "C", "C", "C", "Si", "Si", "Si", "Si", "Si", "Si", "Si", "C", "C", "C", "C", "C", "C", "C", "Si", "Si", "Si", "Si", "Si", "Si", "Si", "C", "C", "C", "C", "C", "C", "C", "Si", "Si", "Si", "Si", "Si", "Si", "Si", "C", "C", "C", "C", "C", "C", "C", "Si", "Si", "Si", "Si", "Si", "Si", "Si", "B", "B", "W", "W", "W", "W", "W", "W", "W", "B", "B", "W", "B", "B", "W", "W", "W", "W", "W", "W", "W", "W", "B", "B", "B", "B", "W", "W", "W", "W", "W", "W", "W", "W", "B", "B", "B", "B", "W", "W", "W", "W", "W", "W", "W", "W", "B", "B", "B", "B", "W", "W"], "cartesian_positions_angstrom": [[-0.963, -0.771, -17.025], [-4.541, -4.298, -17.064], [-2.985, -8.878, -16.969], [0.566, -5.431, -16.855], [-0.544, -10.743, -16.753], [0.35, -3.1, -16.559], [-2.104, -6.144, -16.497], [1.865, -7.668, -16.539], [-0.412, -6.801, -15.072], [-1.922, -2.065, -15.257], [-2.556, -11.391, -15.1], [0.199, -1.63, -14.882], [-4.171, -6.617, -14.882], [-3.306, -3.799, -14.783], [0.958, -8.953, -14.75], [-0.726, -4.086, -14.706], [-1.678, -8.765, -14.636], [1.698, -6.223, -14.549], [-0.415, -10.78, -14.51], [-1.942, -6.118, -14.169], [2.821, -9.123, -12.683], [0.127, -6.113, -12.579], [0.229, -3.159, -12.563], [-0.106, -9.193, -12.516], [-3.004, -3.143, -12.493], [-3.18, -6.191, -12.5], [-3.047, -9.189, -12.474], [0.011, -1.504, -11.59], [-3.09, -1.557, -11.48], [-3.103, -10.772, -11.444], [-0.04, -7.64, -11.435], [0.041, -4.634, -11.394], [-3.063, -4.65, -11.397], [-3.078, -7.677, -11.36], [-1.524, -1.537, -10.411], [1.522, -7.676, -10.353], [-4.636, -4.598, -10.38], [-1.558, -10.791, -10.368], [-1.512, -4.627, -10.334], [-1.54, -7.67, -10.319], [-4.607, -7.701, -10.294], [1.54, -9.242, -9.297], [-1.533, -3.061, -9.288], [-1.534, -9.245, -9.274], [-4.627, -3.079, -9.274], [-4.634, -6.129, -9.261], [1.541, -6.163, -9.23], [-1.533, -6.145, -9.23], [0.004, -9.243, -8.183], [-3.077, -3.071, -8.184], [3.072, -9.234, -8.179], [-0.006, -3.065, -8.168], [-3.085, -6.141, -8.164], [-3.07, -9.24, -8.164], [0.003, -6.156, -8.147], [-3.078, -1.539, -7.087], [-3.079, -7.691, -7.084], [-3.08, -4.604, -7.083], [0.002, -7.706, -7.08], [-0.005, -1.53, -7.08], [-3.077, -10.779, -7.08], [-0.001, -4.607, -7.076], [-1.538, -10.776, -5.991], [-1.539, -7.697, -5.991], [-4.619, -4.611, -5.99], [-4.617, -7.691, -5.989], [-1.541, -1.537, -5.989], [-1.541, -4.612, -5.988], [1.54, -7.698, -5.988], [-4.618, -3.076, -4.899], [-1.54, -9.236, -4.902], [-1.539, -6.155, -4.902], [-1.54, -3.076, -4.899], [1.539, -9.236, -4.899], [1.539, -6.155, -4.902], [-4.617, -6.152, -4.902], [-3.079, -6.157, -3.81], [-3.079, -3.079, -3.81], [0.0, -9.236, -3.81], [0.0, -6.157, -3.81], [0.0, -3.079, -3.81], [0.0, 0.0, -3.81], [-3.079, -9.236, -3.81], [-3.079, -4.618, -2.721], [-3.079, -1.539, -2.721], [0.0, -7.696, -2.721], [0.0, -4.618, -2.721], [0.0, -1.539, -2.721], [-3.079, -10.775, -2.721], [-3.079, -7.696, -2.721], [-1.539, -7.696, -1.633], [-1.539, -4.618, -1.633], [-1.539, -1.539, -1.633], [1.539, -7.696, -1.633], [1.539, -4.618, -1.633], [-4.618, -4.618, -1.633], [-1.539, -10.775, -1.633], [-1.539, -6.157, -0.544], [-1.539, -3.079, -0.544], [1.539, -9.236, -0.544], [1.539, -6.157, -0.544], [-4.618, -6.157, -0.544], [-4.618, -3.079, -0.544], [-1.539, -9.236, -0.544], [0.0, -9.236, 0.544], [0.0, -6.157, 0.544], [0.0, -3.079, 0.544], [0.0, 0.0, 0.544], [-3.079, -9.236, 0.544], [-3.079, -6.157, 0.544], [-3.079, -3.079, 0.544], [0.0, -7.696, 1.633], [0.0, -4.618, 1.633], [0.0, -1.539, 1.633], [-3.079, -10.775, 1.633], [-3.079, -7.696, 1.633], [-3.079, -4.618, 1.633], [-3.079, -1.539, 1.633], [-1.539, -1.539, 2.721], [1.539, -7.696, 2.721], [1.539, -4.618, 2.721], [-4.618, -4.618, 2.721], [-1.539, -10.775, 2.721], [-1.539, -7.696, 2.721], [-1.539, -4.618, 2.721], [1.539, -9.236, 3.81], [1.539, -6.157, 3.81], [-4.618, -6.157, 3.81], [-4.618, -3.079, 3.81], [-1.539, -9.236, 3.81], [-1.539, -6.157, 3.81], [-1.539, -3.079, 3.81], [-0.003, -3.068, 4.899], [0.006, -0.008, 4.905], [-3.072, -9.245, 4.89], [-3.085, -6.143, 4.897], [-3.082, -3.079, 4.916], [0.003, -9.255, 4.898], [-0.002, -6.155, 4.882], [0.002, -7.708, 5.948], [-3.081, -7.693, 5.948], [-0.008, -4.607, 5.965], [-3.042, -10.793, 5.998], [-3.108, -4.605, 6.029], [-0.014, -1.534, 6.027], [-3.065, -1.554, 6.04], [1.543, -7.687, 7.01], [-1.543, -7.711, 7.01], [-4.614, -7.684, 7.025], [-1.53, -4.63, 7.065], [-1.515, -10.78, 7.141], [-1.529, -1.553, 7.151], [-4.662, -4.612, 7.15], [1.558, -6.152, 8.047], [-1.515, -6.204, 8.083], [-1.551, -9.202, 8.15], [1.508, -9.186, 8.168], [-4.622, -6.176, 8.17], [-1.503, -3.114, 8.248], [-4.645, -3.072, 8.34], [0.049, -6.201, 9.109], [-3.033, -6.199, 9.194], [-3.12, -9.179, 9.222], [-0.021, -9.025, 9.239], [-3.011, -3.484, 9.316], [0.073, -3.401, 9.349], [2.926, -8.807, 9.33], [0.28, -7.554, 10.798], [-1.094, -3.12, 11.177], [-4.744, -3.007, 11.248], [-3.307, -7.638, 11.246], [0.092, -5.195, 11.342], [-2.53, -4.921, 11.381], [-1.272, -0.805, 11.383], [-0.813, -9.637, 11.504], [-3.587, -10.263, 11.58], [-2.655, -2.522, 11.801], [-1.224, -7.116, 11.82], [-5.184, -5.618, 11.823], [-1.924, -10.816, 13.196], [-3.44, -6.193, 13.216], [0.522, -7.696, 13.205], [-1.05, -3.125, 13.409], [-0.167, -0.345, 13.645], [-2.179, -8.443, 13.58], [-3.718, -3.82, 13.618], [1.396, -4.989, 13.672], [-1.292, -5.735, 13.961], [0.237, -10.315, 13.98], [-3.537, -10.277, 14.055], [-5.062, -5.671, 14.122], [0.434, -6.316, 15.379], [-1.112, -1.666, 15.415], [-1.803, -10.866, 15.525], [-3.34, -6.242, 15.542], [1.657, -8.532, 15.821], [0.117, -3.923, 15.84], [-0.896, -8.139, 15.866], [-2.459, -3.492, 15.922], [-3.609, -8.88, 16.174], [-5.145, -4.25, 16.202], [0.312, -10.356, 16.344], [-1.217, -5.748, 16.315], [-1.866, -9.467, 17.6], [-3.421, -4.825, 17.634], [-1.03, -1.702, 17.771], [0.513, -6.319, 17.729], [-3.728, -2.448, 18.092], [-2.19, -7.086, 18.005], [-3.202, -11.297, 18.112], [-4.767, -6.641, 18.106], [0.253, -8.96, 18.411], [-1.301, -4.321, 18.41], [-5.077, -4.256, 18.573], [-3.508, -8.927, 18.519], [-1.077, -0.333, 19.885], [0.43, -4.886, 19.834], [-3.349, -4.832, 19.992], [-1.784, -9.483, 19.977]]}, "structure_relaxed_in_r2scan": {"lattice_angstrom": [[-6.157, -3.079, 0.0], [3.079, -9.236, 0.0], [-3.058, 3.204, 37.226]], "species": ["W", "W", "W", "W", "W", "B", "W", "B", "B", "B", "W", "Si", "W", "W", "W", "W", "W", "W", "B", "B", "Si", "Si", "Si", "Si", "Si", "Si", "Si", "C", "C", "C", "C", "C", "C", "C", "Si", "Si", "Si", "Si", "Si", "Si", "Si", "C", "C", "C", "C", "C", "C", "C", "Si", "Si", "Si", "Si", "Si", "Si", "Si", "C", "C", "C", "C", "C", "C", "C", "Si", "Si", "Si", "Si", "Si", "Si", "Si", "C", "C", "C", "C", "C", "C", "C", "Si", "Si", "Si", "Si", "Si", "Si", "Si", "C", "C", "C", "C", "C", "C", "C", "Si", "Si", "Si", "Si", "Si", "Si", "Si", "C", "C", "C", "C", "C", "C", "C", "Si", "Si", "Si", "Si", "Si", "Si", "Si", "C", "C", "C", "C", "C", "C", "C", "Si", "Si", "Si", "Si", "Si", "Si", "Si", "C", "C", "C", "C", "C", "C", "C", "Si", "Si", "Si", "Si", "Si", "Si", "Si", "C", "C", "C", "C", "C", "C", "C", "Si", "Si", "Si", "Si", "Si", "Si", "Si", "C", "C", "C", "C", "C", "C", "C", "Si", "Si", "Si", "Si", "Si", "Si", "Si", "B", "B", "W", "W", "W", "W", "W", "W", "W", "B", "B", "W", "B", "B", "W", "W", "W", "W", "W", "W", "W", "W", "B", "B", "B", "B", "W", "W", "W", "W", "W", "W", "W", "W", "B", "B", "B", "B", "W", "W", "W", "W", "W", "W", "W", "W", "B", "B", "B", "B", "W", "W"], "cartesian_positions_angstrom": [[-0.99, -0.712, -16.99], [-4.563, -4.317, -17.027], [-2.998, -8.838, -16.975], [0.588, -5.445, -16.814], [-0.534, -10.743, -16.711], [0.334, -3.129, -16.537], [-2.101, -6.196, -16.516], [1.87, -7.643, -16.498], [-0.431, -6.786, -14.997], [-1.915, -2.072, -15.196], [-2.568, -11.346, -15.053], [0.179, -1.583, -14.861], [-4.227, -6.593, -14.867], [-3.347, -3.79, -14.775], [0.958, -8.969, -14.741], [-0.771, -4.095, -14.717], [-1.662, -8.776, -14.612], [1.689, -6.213, -14.541], [-0.424, -10.797, -14.462], [-1.999, -6.141, -14.192], [2.818, -9.106, -12.663], [0.159, -6.126, -12.568], [0.174, -3.18, -12.564], [-0.096, -9.21, -12.496], [-2.993, -3.148, -12.486], [-3.178, -6.191, -12.508], [-3.03, -9.19, -12.478], [0.002, -1.513, -11.583], [-3.094, -1.568, -11.458], [-3.1, -10.761, -11.424], [-0.04, -7.652, -11.424], [0.038, -4.65, -11.385], [-3.056, -4.654, -11.394], [-3.082, -7.678, -11.358], [-1.526, -1.546, -10.4], [1.522, -7.674, -10.34], [-4.635, -4.605, -10.38], [-1.559, -10.801, -10.353], [-1.511, -4.642, -10.324], [-1.545, -7.67, -10.312], [-4.607, -7.706, -10.288], [1.537, -9.243, -9.289], [-1.531, -3.073, -9.28], [-1.535, -9.248, -9.265], [-4.629, -3.089, -9.262], [-4.635, -6.137, -9.255], [1.541, -6.164, -9.218], [-1.531, -6.153, -9.215], [0.002, -9.247, -8.178], [-3.077, -3.078, -8.182], [3.07, -9.242, -8.174], [-0.007, -3.071, -8.165], [-3.086, -6.147, -8.16], [-3.071, -9.242, -8.158], [0.003, -6.16, -8.139], [-3.081, -1.544, -7.084], [-3.079, -7.695, -7.077], [-3.08, -4.61, -7.078], [0.004, -7.71, -7.073], [-0.005, -1.537, -7.074], [-3.076, -10.784, -7.078], [-0.001, -4.611, -7.07], [-1.54, -10.78, -5.989], [-1.538, -7.698, -5.988], [-4.619, -4.614, -5.988], [-4.618, -7.694, -5.985], [-1.544, -1.541, -5.99], [-1.542, -4.615, -5.986], [1.542, -7.702, -5.986], [-4.618, -3.079, -4.896], [-1.54, -9.238, -4.9], [-1.539, -6.157, -4.899], [-1.54, -3.077, -4.897], [1.539, -9.24, -4.897], [1.54, -6.159, -4.9], [-4.617, -6.154, -4.898], [-3.079, -6.157, -3.81], [-3.079, -3.079, -3.81], [0.0, -9.236, -3.81], [0.0, -6.157, -3.81], [0.0, -3.079, -3.81], [0.0, 0.0, -3.81], [-3.079, -9.236, -3.81], [-3.079, -4.618, -2.721], [-3.079, -1.539, -2.721], [0.0, -7.696, -2.721], [0.0, -4.618, -2.721], [0.0, -1.539, -2.721], [-3.079, -10.775, -2.721], [-3.079, -7.696, -2.721], [-1.539, -7.696, -1.633], [-1.539, -4.618, -1.633], [-1.539, -1.539, -1.633], [1.539, -7.696, -1.633], [1.539, -4.618, -1.633], [-4.618, -4.618, -1.633], [-1.539, -10.775, -1.633], [-1.539, -6.157, -0.544], [-1.539, -3.079, -0.544], [1.539, -9.236, -0.544], [1.539, -6.157, -0.544], [-4.618, -6.157, -0.544], [-4.618, -3.079, -0.544], [-1.539, -9.236, -0.544], [0.0, -9.236, 0.544], [0.0, -6.157, 0.544], [0.0, -3.079, 0.544], [0.0, 0.0, 0.544], [-3.079, -9.236, 0.544], [-3.079, -6.157, 0.544], [-3.079, -3.079, 0.544], [0.0, -7.696, 1.633], [0.0, -4.618, 1.633], [0.0, -1.539, 1.633], [-3.079, -10.775, 1.633], [-3.079, -7.696, 1.633], [-3.079, -4.618, 1.633], [-3.079, -1.539, 1.633], [-1.539, -1.539, 2.721], [1.539, -7.696, 2.721], [1.539, -4.618, 2.721], [-4.618, -4.618, 2.721], [-1.539, -10.775, 2.721], [-1.539, -7.696, 2.721], [-1.539, -4.618, 2.721], [1.539, -9.236, 3.81], [1.539, -6.157, 3.81], [-4.618, -6.157, 3.81], [-4.618, -3.079, 3.81], [-1.539, -9.236, 3.81], [-1.539, -6.157, 3.81], [-1.539, -3.079, 3.81], [-0.006, -3.073, 4.898], [0.005, -0.01, 4.904], [-3.074, -9.244, 4.89], [-3.085, -6.146, 4.897], [-3.08, -3.078, 4.915], [0.006, -9.254, 4.896], [-0.002, -6.157, 4.887], [0.003, -7.71, 5.952], [-3.088, -7.692, 5.953], [-0.011, -4.608, 5.973], [-3.038, -10.787, 5.987], [-3.104, -4.61, 6.023], [-0.021, -1.542, 6.013], [-3.058, -1.546, 6.027], [1.554, -7.691, 7.007], [-1.546, -7.714, 7.017], [-4.621, -7.688, 7.038], [-1.54, -4.63, 7.072], [-1.505, -10.776, 7.122], [-1.53, -1.552, 7.153], [-4.669, -4.62, 7.127], [1.563, -6.159, 8.05], [-1.522, -6.207, 8.089], [-1.545, -9.204, 8.158], [1.535, -9.185, 8.17], [-4.646, -6.173, 8.187], [-1.524, -3.114, 8.25], [-4.638, -3.075, 8.254], [0.05, -6.262, 9.109], [-3.043, -6.188, 9.202], [-3.122, -9.193, 9.242], [-0.001, -8.985, 9.239], [-3.067, -3.438, 9.325], [0.033, -3.408, 9.36], [3.0, -8.852, 9.315], [0.316, -7.514, 10.79], [-1.085, -3.162, 11.196], [-4.722, -3.005, 11.358], [-3.282, -7.626, 11.291], [0.124, -5.18, 11.338], [-2.501, -4.949, 11.401], [-1.18, -0.891, 11.358], [-0.736, -9.67, 11.536], [-3.572, -10.291, 11.564], [-2.626, -2.548, 11.937], [-1.187, -7.122, 11.814], [-5.168, -5.657, 11.842], [-1.949, -10.795, 13.208], [-3.416, -6.242, 13.232], [0.542, -7.745, 13.198], [-1.032, -3.161, 13.436], [-0.152, -0.327, 13.662], [-2.161, -8.472, 13.566], [-3.667, -3.946, 13.644], [1.432, -5.038, 13.718], [-1.265, -5.819, 13.941], [0.247, -10.391, 13.961], [-3.54, -10.288, 14.064], [-5.069, -5.727, 14.138], [0.451, -6.391, 15.369], [-1.104, -1.701, 15.404], [-1.798, -10.897, 15.538], [-3.316, -6.287, 15.547], [1.661, -8.573, 15.808], [0.12, -3.974, 15.841], [-0.878, -8.209, 15.875], [-2.443, -3.542, 15.956], [-3.606, -8.941, 16.174], [-5.15, -4.332, 16.183], [0.307, -10.407, 16.323], [-1.212, -5.815, 16.297], [-1.881, -9.52, 17.617], [-3.415, -4.867, 17.639], [-1.032, -1.751, 17.773], [0.505, -6.381, 17.716], [-3.757, -2.485, 18.062], [-2.196, -7.123, 17.98], [-3.215, -11.366, 18.12], [-4.744, -6.716, 18.116], [0.235, -9.053, 18.394], [-1.301, -4.405, 18.393], [-5.073, -4.316, 18.55], [-3.53, -8.986, 18.525], [-1.102, -0.402, 19.878], [0.46, -4.987, 19.82], [-3.356, -4.878, 20.004], [-1.808, -9.535, 19.983]]}}, {"contact_face": "(100)", "contact_strains_percent": [2.1, -6.5], "area_angstrom2": 75.8, "formula": "C72B31Si80W48", "electron_barrier_eV": 0.38, "hole_barrier_eV": 1.84, "interface_energy_J_per_m2": 2.84, "k_mesh": [4, 2, 1], "largest_force_eV_per_angstrom": 0.086, "relaxation_settled": true, "thickest_mixed_layer_angstrom": 0.0, "contact_atoms": 79, "contact_atoms_over_3.6_angstrom_from_the_semiconductors": 48, "structure_from_the_learned_potential": {"lattice_angstrom": [[3.079, 6.157, 0.0], [-9.236, 6.157, 0.0], [1.771, -1.516, 33.808]], "species": ["B", "B", "B", "B", "B", "B", "W", "W", "W", "W", "W", "W", "W", "W", "W", "W", "W", "W", "B", "B", "B", "B", "B", "B", "Si", "Si", "Si", "Si", "Si", "Si", "Si", "Si", "C", "C", "C", "C", "C", "C", "C", "C", "Si", "Si", "Si", "Si", "Si", "Si", "Si", "Si", "C", "C", "C", "C", "C", "C", "C", "C", "Si", "Si", "Si", "Si", "Si", "Si", "Si", "Si", "C", "C", "C", "C", "C", "C", "C", "C", "Si", "Si", "Si", "Si", "Si", "Si", "Si", "Si", "C", "C", "C", "C", "C", "C", "C", "C", "Si", "Si", "Si", "Si", "Si", "Si", "Si", "Si", "C", "C", "C", "C", "C", "C", "C", "C", "Si", "Si", "Si", "Si", "Si", "Si", "Si", "Si", "C", "C", "C", "C", "C", "C", "C", "C", "Si", "Si", "Si", "Si", "Si", "Si", "Si", "Si", "C", "C", "C", "C", "C", "C", "C", "C", "Si", "Si", "Si", "Si", "Si", "Si", "Si", "Si", "C", "C", "C", "C", "C", "C", "C", "C", "Si", "Si", "Si", "Si", "Si", "Si", "Si", "Si", "C", "C", "C", "C", "C", "C", "C", "C", "Si", "Si", "Si", "Si", "Si", "Si", "Si", "Si", "B", "B", "B", "B", "B", "B", "B", "W", "W", "W", "W", "W", "W", "W", "W", "W", "W", "W", "W", "B", "B", "B", "B", "B", "B", "W", "W", "W", "W", "W", "W", "W", "W", "W", "W", "W", "W", "B", "B", "B", "B", "B", "B", "W", "W", "W", "W", "W", "W", "W", "W", "W", "W", "W", "W"], "cartesian_positions_angstrom": [[1.537, 5.105, -14.639], [0.593, 7.063, -14.617], [-5.683, 7.21, -14.558], [-6.573, 9.075, -14.564], [-3.599, 3.085, -14.524], [-4.467, 4.888, -14.52], [-5.452, 10.927, -13.766], [-3.444, 6.759, -13.719], [-1.328, 2.672, -13.701], [-0.641, 5.413, -13.62], [-7.861, 7.438, -13.546], [-2.715, 9.431, -13.524], [1.876, 6.42, -12.775], [1.334, 3.768, -12.746], [-5.842, 5.681, -12.712], [-0.68, 7.81, -12.629], [-5.345, 8.386, -12.567], [-3.088, 4.369, -12.5], [-2.14, 6.258, -12.077], [-4.266, 10.301, -12.032], [-0.767, 3.817, -11.894], [-0.056, 2.066, -11.815], [-2.975, 7.828, -11.782], [-5.993, 10.556, -11.644], [-7.552, 7.773, -10.596], [-1.741, 1.521, -10.492], [-4.5, 4.648, -10.398], [1.706, 4.576, -10.337], [-1.792, 4.551, -10.321], [-4.522, 7.776, -10.297], [-1.547, 7.725, -10.284], [-4.66, 10.784, -10.165], [-7.665, 6.26, -9.331], [1.521, 6.154, -9.323], [-7.661, 9.198, -9.292], [-4.582, 6.191, -9.276], [-1.548, 6.126, -9.272], [-1.622, 3.008, -9.253], [-4.653, 3.128, -9.235], [-4.584, 9.251, -9.138], [-0.013, 3.044, -8.23], [-0.002, 0.048, -8.224], [-6.137, 6.2, -8.189], [-0.0, 6.125, -8.193], [-3.071, 6.162, -8.15], [-3.11, 3.063, -8.138], [-6.161, 9.238, -8.139], [-3.06, 9.26, -8.103], [-0.003, 4.587, -7.118], [-6.16, 10.812, -7.11], [-0.006, 1.543, -7.101], [-0.014, 7.664, -7.084], [-6.152, 4.664, -7.073], [-3.082, 4.618, -7.071], [-6.155, 7.703, -7.066], [-3.066, 7.698, -7.056], [1.535, 4.621, -6.008], [-1.543, 1.532, -5.998], [-1.534, 4.607, -5.995], [-4.623, 10.799, -5.995], [-7.704, 7.7, -5.992], [-4.616, 4.632, -5.977], [-4.616, 7.703, -5.977], [-1.533, 7.682, -5.974], [1.536, 6.154, -4.907], [-1.539, 3.072, -4.906], [-4.619, 9.251, -4.906], [-7.701, 6.166, -4.898], [-7.696, 9.241, -4.909], [-1.536, 6.145, -4.896], [-4.618, 3.08, -4.901], [-4.616, 6.165, -4.891], [-6.157, 9.236, -3.81], [0.0, 0.0, -3.81], [-3.079, 6.157, -3.81], [-3.079, 9.236, -3.81], [-6.157, 6.157, -3.81], [0.0, 3.079, -3.81], [0.0, 6.157, -3.81], [-3.079, 3.079, -3.81], [-6.157, 10.775, -2.721], [0.0, 1.539, -2.721], [-3.079, 7.696, -2.721], [-6.157, 4.618, -2.721], [-6.157, 7.696, -2.721], [0.0, 4.618, -2.721], [0.0, 7.696, -2.721], [-3.079, 4.618, -2.721], [-4.618, 7.696, -1.633], [-4.618, 10.775, -1.633], [-1.539, 4.618, -1.633], [-1.539, 7.696, -1.633], [-4.618, 4.618, -1.633], [-7.696, 7.696, -1.633], [1.539, 4.618, -1.633], [-1.539, 1.539, -1.633], [-4.618, 9.236, -0.544], [-7.696, 6.157, -0.544], [-1.539, 6.157, -0.544], [-4.618, 3.079, -0.544], [-4.618, 6.157, -0.544], [1.539, 3.079, -0.544], [1.539, 6.157, -0.544], [-1.539, 3.079, -0.544], [-3.079, 6.157, 0.544], [-3.079, 9.236, 0.544], [0.0, 3.079, 0.544], [0.0, 6.157, 0.544], [-3.079, 3.079, 0.544], [-6.157, 6.157, 0.544], [-6.157, 9.236, 0.544], [0.0, 0.0, 0.544], [-3.079, 7.696, 1.633], [-6.157, 4.618, 1.633], [0.0, 4.618, 1.633], [0.0, 7.696, 1.633], [-3.079, 4.618, 1.633], [-6.157, 7.696, 1.633], [-6.157, 10.775, 1.633], [0.0, 1.539, 1.633], [-1.539, 4.618, 2.721], [-1.539, 7.696, 2.721], [-7.696, 7.696, 2.721], [1.539, 4.618, 2.721], [-1.539, 1.539, 2.721], [-4.618, 4.618, 2.721], [-4.618, 7.696, 2.721], [-4.618, 10.775, 2.721], [-1.539, 6.157, 3.81], [-4.618, 3.079, 3.81], [1.539, 3.079, 3.81], [1.539, 6.157, 3.81], [-1.539, 3.079, 3.81], [-4.618, 6.157, 3.81], [-4.618, 9.236, 3.81], [-7.696, 6.157, 3.81], [-0.006, 3.066, 4.893], [-0.008, 6.163, 4.897], [-6.149, 6.156, 4.892], [-6.158, 9.224, 4.898], [-9.24, 6.151, 4.887], [-3.079, 3.078, 4.906], [-3.072, 6.168, 4.909], [-3.071, 9.235, 4.905], [-0.006, 4.612, 5.963], [-6.168, 10.773, 5.97], [-6.143, 4.627, 5.986], [-0.02, 1.521, 5.989], [-3.068, 4.625, 6.0], [-6.143, 7.679, 6.003], [-0.017, 7.699, 6.011], [-3.061, 7.705, 6.027], [-4.622, 10.77, 7.033], [1.518, 4.615, 7.045], [-7.707, 7.664, 7.055], [-1.515, 4.619, 7.072], [-4.605, 4.635, 7.083], [-1.562, 1.502, 7.093], [-4.598, 7.713, 7.111], [-1.529, 7.719, 7.153], [-7.69, 9.216, 8.083], [-7.744, 6.117, 8.142], [-4.608, 9.276, 8.152], [-1.546, 3.051, 8.155], [-1.491, 6.145, 8.198], [1.488, 6.116, 8.192], [-4.57, 6.174, 8.22], [-4.611, 3.16, 8.244], [0.022, 3.036, 9.114], [-6.185, 6.113, 9.189], [-6.17, 9.354, 9.223], [-2.993, 5.894, 9.289], [-6.221, 12.103, 9.288], [-3.124, 9.436, 9.325], [-3.027, 3.257, 9.337], [0.0, 6.093, 9.433], [-6.087, 7.768, 10.48], [-0.034, 4.383, 10.663], [-6.461, 4.811, 10.785], [-2.305, 8.354, 10.92], [-1.672, 6.794, 10.923], [-7.175, 6.501, 10.957], [0.607, 2.777, 10.964], [-2.548, 4.848, 11.504], [-0.346, 0.82, 11.545], [-3.137, 2.12, 11.574], [-7.06, 10.428, 11.609], [-4.454, 8.989, 11.635], [-5.026, 6.295, 11.866], [0.066, 5.888, 12.4], [-5.034, 3.828, 12.532], [-7.118, 8.035, 12.556], [-7.758, 5.263, 12.651], [-0.671, 3.251, 12.634], [-2.714, 7.275, 12.789], [-1.71, 1.37, 13.469], [2.25, 5.706, 13.478], [-2.881, 3.6, 13.51], [-5.782, 9.603, 13.545], [-3.677, 5.37, 13.561], [-4.97, 7.823, 13.584], [-6.001, 5.937, 14.493], [1.151, 3.888, 14.458], [-0.887, 7.962, 14.513], [0.447, 1.164, 14.489], [-1.564, 5.248, 14.488], [-3.618, 9.374, 14.537], [-6.238, 8.35, 15.437], [0.963, 6.278, 15.394], [-4.165, 4.212, 15.442], [-3.483, 6.929, 15.459], [-5.535, 11.063, 15.398], [-1.449, 2.833, 15.401], [-2.25, 8.629, 16.403], [-7.414, 6.615, 16.363], [-0.221, 4.543, 16.378], [-6.385, 4.58, 16.393], [0.771, 2.536, 16.364], [-1.267, 6.618, 16.393], [-4.499, 8.997, 17.329], [-0.412, 0.791, 17.335], [-2.459, 4.881, 17.349], [1.989, 4.238, 17.319], [-3.123, 2.167, 17.364], [-5.195, 6.285, 17.36], [-7.742, 5.266, 18.243], [-0.563, 3.203, 18.26], [-2.619, 7.313, 18.298], [-4.959, 3.88, 18.282], [-7.065, 7.977, 18.244], [0.122, 5.928, 18.266]]}, "structure_relaxed_in_r2scan": {"lattice_angstrom": [[3.079, 6.157, 0.0], [-9.236, 6.157, 0.0], [1.787, -1.456, 33.758]], "species": ["B", "B", "B", "B", "B", "B", "W", "W", "W", "W", "W", "W", "W", "W", "W", "W", "W", "W", "B", "B", "B", "B", "B", "B", "Si", "Si", "Si", "Si", "Si", "Si", "Si", "Si", "C", "C", "C", "C", "C", "C", "C", "C", "Si", "Si", "Si", "Si", "Si", "Si", "Si", "Si", "C", "C", "C", "C", "C", "C", "C", "C", "Si", "Si", "Si", "Si", "Si", "Si", "Si", "Si", "C", "C", "C", "C", "C", "C", "C", "C", "Si", "Si", "Si", "Si", "Si", "Si", "Si", "Si", "C", "C", "C", "C", "C", "C", "C", "C", "Si", "Si", "Si", "Si", "Si", "Si", "Si", "Si", "C", "C", "C", "C", "C", "C", "C", "C", "Si", "Si", "Si", "Si", "Si", "Si", "Si", "Si", "C", "C", "C", "C", "C", "C", "C", "C", "Si", "Si", "Si", "Si", "Si", "Si", "Si", "Si", "C", "C", "C", "C", "C", "C", "C", "C", "Si", "Si", "Si", "Si", "Si", "Si", "Si", "Si", "C", "C", "C", "C", "C", "C", "C", "C", "Si", "Si", "Si", "Si", "Si", "Si", "Si", "Si", "C", "C", "C", "C", "C", "C", "C", "C", "Si", "Si", "Si", "Si", "Si", "Si", "Si", "Si", "B", "B", "B", "B", "B", "B", "B", "W", "W", "W", "W", "W", "W", "W", "W", "W", "W", "W", "W", "B", "B", "B", "B", "B", "B", "W", "W", "W", "W", "W", "W", "W", "W", "W", "W", "W", "W", "B", "B", "B", "B", "B", "B", "W", "W", "W", "W", "W", "W", "W", "W", "W", "W", "W", "W"], "cartesian_positions_angstrom": [[1.51, 5.096, -14.612], [0.631, 6.978, -14.585], [-5.712, 7.186, -14.526], [-6.575, 9.015, -14.549], [-3.615, 3.071, -14.495], [-4.462, 4.841, -14.49], [-5.491, 10.871, -13.744], [-3.478, 6.72, -13.702], [-1.349, 2.619, -13.689], [-0.643, 5.373, -13.582], [-7.87, 7.383, -13.513], [-2.744, 9.409, -13.51], [1.879, 6.382, -12.752], [1.296, 3.713, -12.706], [-5.847, 5.634, -12.679], [-0.714, 7.757, -12.644], [-5.35, 8.377, -12.564], [-3.093, 4.347, -12.524], [-2.162, 6.222, -12.059], [-4.268, 10.29, -12.019], [-0.816, 3.76, -11.898], [-0.078, 2.016, -11.8], [-3.007, 7.807, -11.783], [-5.994, 10.505, -11.639], [-7.58, 7.785, -10.593], [-1.709, 1.532, -10.484], [-4.489, 4.636, -10.4], [1.702, 4.587, -10.332], [-1.806, 4.564, -10.33], [-4.505, 7.765, -10.297], [-1.589, 7.728, -10.294], [-4.676, 10.782, -10.167], [-7.669, 6.253, -9.328], [1.53, 6.165, -9.313], [-7.663, 9.208, -9.276], [-4.573, 6.185, -9.267], [-1.547, 6.133, -9.265], [-1.613, 3.025, -9.25], [-4.661, 3.116, -9.229], [-4.584, 9.244, -9.138], [-0.014, 3.055, -8.223], [0.001, 0.049, -8.211], [-6.135, 6.194, -8.196], [0.0, 6.131, -8.194], [-3.068, 6.16, -8.142], [-3.11, 3.061, -8.142], [-6.161, 9.231, -8.134], [-3.063, 9.257, -8.097], [-0.001, 4.597, -7.111], [-6.155, 10.807, -7.104], [-0.002, 1.548, -7.094], [-0.014, 7.669, -7.079], [-6.153, 4.662, -7.07], [-3.082, 4.614, -7.068], [-6.152, 7.697, -7.064], [-3.066, 7.695, -7.049], [1.538, 4.622, -6.008], [-1.542, 1.535, -5.999], [-1.533, 4.609, -5.995], [-4.621, 10.797, -5.992], [-7.701, 7.698, -5.992], [-4.617, 4.632, -5.977], [-4.614, 7.7, -5.976], [-1.534, 7.683, -5.972], [1.537, 6.155, -4.906], [-1.539, 3.073, -4.904], [-4.618, 9.248, -4.904], [-7.701, 6.166, -4.896], [-7.695, 9.241, -4.908], [-1.536, 6.145, -4.894], [-4.617, 3.08, -4.899], [-4.616, 6.163, -4.889], [-6.157, 9.236, -3.81], [0.0, 0.0, -3.81], [-3.079, 6.157, -3.81], [-3.079, 9.236, -3.81], [-6.157, 6.157, -3.81], [0.0, 3.079, -3.81], [0.0, 6.157, -3.81], [-3.079, 3.079, -3.81], [-6.157, 10.775, -2.721], [0.0, 1.539, -2.721], [-3.079, 7.696, -2.721], [-6.157, 4.618, -2.721], [-6.157, 7.696, -2.721], [0.0, 4.618, -2.721], [0.0, 7.696, -2.721], [-3.079, 4.618, -2.721], [-4.618, 7.696, -1.633], [-4.618, 10.775, -1.633], [-1.539, 4.618, -1.633], [-1.539, 7.696, -1.633], [-4.618, 4.618, -1.633], [-7.696, 7.696, -1.633], [1.539, 4.618, -1.633], [-1.539, 1.539, -1.633], [-4.618, 9.236, -0.544], [-7.696, 6.157, -0.544], [-1.539, 6.157, -0.544], [-4.618, 3.079, -0.544], [-4.618, 6.157, -0.544], [1.539, 3.079, -0.544], [1.539, 6.157, -0.544], [-1.539, 3.079, -0.544], [-3.079, 6.157, 0.544], [-3.079, 9.236, 0.544], [0.0, 3.079, 0.544], [0.0, 6.157, 0.544], [-3.079, 3.079, 0.544], [-6.157, 6.157, 0.544], [-6.157, 9.236, 0.544], [0.0, 0.0, 0.544], [-3.079, 7.696, 1.633], [-6.157, 4.618, 1.633], [0.0, 4.618, 1.633], [0.0, 7.696, 1.633], [-3.079, 4.618, 1.633], [-6.157, 7.696, 1.633], [-6.157, 10.775, 1.633], [0.0, 1.539, 1.633], [-1.539, 4.618, 2.721], [-1.539, 7.696, 2.721], [-7.696, 7.696, 2.721], [1.539, 4.618, 2.721], [-1.539, 1.539, 2.721], [-4.618, 4.618, 2.721], [-4.618, 7.696, 2.721], [-4.618, 10.775, 2.721], [-1.539, 6.157, 3.81], [-4.618, 3.079, 3.81], [1.539, 3.079, 3.81], [1.539, 6.157, 3.81], [-1.539, 3.079, 3.81], [-4.618, 6.157, 3.81], [-4.618, 9.236, 3.81], [-7.696, 6.157, 3.81], [-0.006, 3.065, 4.893], [-0.007, 6.162, 4.899], [-6.151, 6.157, 4.894], [-6.16, 9.225, 4.9], [-9.242, 6.151, 4.892], [-3.078, 3.077, 4.908], [-3.072, 6.165, 4.91], [-3.07, 9.233, 4.905], [-0.006, 4.61, 5.957], [-6.17, 10.77, 5.973], [-6.141, 4.624, 5.977], [-0.025, 1.521, 5.988], [-3.068, 4.624, 5.999], [-6.148, 7.681, 6.0], [-0.016, 7.699, 6.012], [-3.065, 7.702, 6.021], [-4.618, 10.77, 7.03], [1.511, 4.609, 7.047], [-7.714, 7.663, 7.054], [-1.511, 4.612, 7.067], [-4.607, 4.636, 7.079], [-1.564, 1.5, 7.102], [-4.603, 7.71, 7.107], [-1.533, 7.715, 7.147], [-7.711, 9.211, 8.089], [-7.729, 6.112, 8.125], [-4.615, 9.27, 8.147], [-1.55, 3.056, 8.157], [-1.489, 6.138, 8.185], [1.493, 6.108, 8.201], [-4.576, 6.172, 8.214], [-4.618, 3.157, 8.23], [0.004, 3.022, 9.15], [-6.182, 6.136, 9.205], [-6.19, 9.349, 9.221], [-2.993, 5.917, 9.296], [-6.203, 12.086, 9.292], [-3.127, 9.432, 9.311], [-3.038, 3.264, 9.337], [-0.0, 6.07, 9.427], [-6.075, 7.774, 10.484], [-0.04, 4.391, 10.678], [-6.475, 4.802, 10.764], [-2.332, 8.349, 10.889], [-1.692, 6.798, 10.886], [-7.234, 6.518, 10.926], [0.628, 2.798, 10.983], [-2.546, 4.875, 11.532], [-0.272, 0.847, 11.524], [-3.146, 2.144, 11.598], [-7.064, 10.429, 11.645], [-4.456, 9.025, 11.632], [-5.055, 6.291, 11.839], [0.064, 5.915, 12.376], [-5.034, 3.83, 12.486], [-7.116, 8.048, 12.534], [-7.774, 5.266, 12.664], [-0.7, 3.262, 12.62], [-2.685, 7.28, 12.777], [-1.682, 1.369, 13.421], [2.229, 5.754, 13.436], [-2.887, 3.648, 13.512], [-5.76, 9.605, 13.53], [-3.68, 5.414, 13.542], [-4.936, 7.819, 13.562], [-5.969, 5.958, 14.452], [1.179, 3.908, 14.435], [-0.848, 7.991, 14.497], [0.444, 1.194, 14.478], [-1.542, 5.277, 14.477], [-3.606, 9.384, 14.513], [-6.24, 8.373, 15.413], [0.97, 6.296, 15.368], [-4.176, 4.239, 15.427], [-3.466, 6.967, 15.433], [-5.499, 11.088, 15.369], [-1.429, 2.863, 15.373], [-2.264, 8.675, 16.385], [-7.428, 6.668, 16.344], [-0.218, 4.578, 16.347], [-6.362, 4.578, 16.365], [0.783, 2.55, 16.348], [-1.247, 6.627, 16.372], [-4.491, 9.022, 17.329], [-0.398, 0.82, 17.329], [-2.446, 4.91, 17.34], [1.976, 4.26, 17.294], [-3.141, 2.18, 17.343], [-5.222, 6.311, 17.319], [-7.722, 5.288, 18.204], [-0.563, 3.229, 18.227], [-2.592, 7.338, 18.258], [-4.939, 3.914, 18.255], [-7.046, 8.005, 18.245], [0.155, 5.94, 18.248]]}}], "notes_on_the_results": {"notes": ["the search could add or remove atoms at the chemical potentials given, as if from a reservoir, and the interface energy includes what that gained; had the two crystals been their only source, with pure elements left over, the same cells would give 3.20 J/m², or less if those elements reacted in turn"]}, "run_times": ["structure search with the learned potential PET-MAD, 2 runs (219 to 231 atoms): 1,338 to 1,453 s each on 16 vCPUs (AMD EPYC).", "r²SCAN relaxation in our DFT code, 2 runs (219 to 231 atoms): 286 to 378 s each on 16 vCPUs (AMD EPYC, Intel Xeon).", "r²SCAN single point in our DFT code (219 atoms): 1,308 s on 16 vCPUs (AMD EPYC).", "r²SCAN single point in our DFT code (231 atoms): 224 s on 16 vCPUs (AMD EPYC)."]}